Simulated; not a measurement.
{"formula": "AgO", "space_group": "P2_1/c", "property": "lattice thermal conductivity", "of": {"temperature_K": 300}, "method": {"name": "the phonons' Boltzmann equation with three-phonon, four-phonon and isotope scattering, and wave-like tunnelling between branches, on forces from r²SCAN", "program": "The DFT code, phono3py 4.13 and FourPhonon 1.3, with our own scripts for the force constants", "known_error": "In our test of r²SCAN near 300 K on 44 crystals that are bonded in three dimensions, it lay typically 13% above single crystals' measured values and 50% above polycrystals', and one in ten was off by a factor of 2."}, "notes": ["The conductivity is a mean over directions, for the perfect lattice as it is at 0 K, whether or not that survives to this temperature.", "The force constants were fitted to the forces in 178 randomly displaced supercells, without the long-range forces of Born charges, for which the crystal's gap in r²SCAN is too narrow.", "The strongest bonds set the cubic forces' share, which says little of a loosely held atom.", "The carriers' medians are weighted by the heat that each mode carries, and that of the free path needn't be the product of the other two. These medians follow whichever modes still carry the heat, so more scattering can raise them.", "Branches are counted from the lowest at each wavevector.", "The phonons' mesh has 1,215 wavevectors, and a listed mode's share of the heat is that of all its equivalent wavevectors together. The modes nearest Γ also stand for the longer waves that the mesh misses, so their shares, and those of the lowest frequencies, depend on the mesh. The four-phonon rates are sampled at random, so the lifetime and share of a mode that is scattered mostly that way can be far off.", "Tunnelling between branches is in the conductivity, and is left out of the shares of the heat and of the medians.", "The grains' walls are taken to scatter every phonon. The values by axis within one grain have the bulk crystal's tunnelling.", "An element's sites are numbered in the order in which the structure lists them.", "Wavevectors q are in the reciprocal axes of the conventional cell."], "caution": "The crystal's structure or ground state is in some doubt; see the notes after the results.", "values": {"conductivity_W_per_m_K": 6.8, "conductivity_by_axis_W_per_m_K": {"a": 7.0, "b": 5.3, "c": 8.4}, "principal_conductivities_W_per_m_K": [5.3, 6.6, 8.4], "isotopically_pure_conductivity_W_per_m_K": 6.8, "conductivity_in_100_nm_grains_W_per_m_K": 5.3, "conductivity_by_axis_within_one_100_nm_grain_W_per_m_K": {"a": 5.3, "b": 4.1, "c": 6.6}, "frequency_below_which_heat_is_carried_in_100_nm_grains_cm-1": {"50%": 89, "90%": 257}, "percent_of_heat_by_the_lowest_three_branches_in_100_nm_grains": 37, "lattice_thermal_diffusivity_mm2_per_s": 2.6, "isochoric_heat_capacity_MJ_per_m3_K": 2.56, "heat_carriers": {"median_free_path_nm": 12, "median_speed_km_per_s": 1.9, "median_lifetime_ps": 7.7, "percent_of_heat_capacity_that_carries_half_the_heat": 5.6}, "frequency_below_which_heat_is_carried_cm-1": {"50%": 69, "90%": 208}, "percent_of_heat_by_frequency_cm-1": {"0 to 50": 43, "50 to 100": 21, "100 to 150": 14, "150 to 200": 10, "200 to 250": 4, "250 to 300": 2, "300 to 350": 2, "over 350": 4}, "percent_of_heat_by_branch": {"1": 19, "2": 18, "3": 11, "4": 3, "5": 5, "6": 5, "7 to 24": 39}, "modes_that_carry_the_most_heat": [{"branch": 2, "at": "q = (0, 1/15, 1/9)", "equivalent_wavevectors": 4, "frequency_cm-1": 19, "speed_km_per_s": 2.8, "lifetime_ps": 53, "percent_of_heat": 1.3}, {"branch": 3, "at": "q = (0, 1/15, 0)", "equivalent_wavevectors": 2, "frequency_cm-1": 20, "speed_km_per_s": 3.0, "lifetime_ps": 76, "percent_of_heat": 1.1}, {"branch": 1, "at": "q = (0, 1/15, 1/9)", "equivalent_wavevectors": 4, "frequency_cm-1": 15, "speed_km_per_s": 1.9, "lifetime_ps": 100, "percent_of_heat": 1.1}, {"branch": 3, "at": "q = (0, 0, 1/9)", "equivalent_wavevectors": 2, "frequency_cm-1": 29, "speed_km_per_s": 4.0, "lifetime_ps": 40, "percent_of_heat": 1.1}, {"branch": 1, "at": "q = (1/9, 0, −1/9)", "equivalent_wavevectors": 2, "frequency_cm-1": 16, "speed_km_per_s": 2.8, "lifetime_ps": 74, "percent_of_heat": 1.0}, {"branch": 3, "at": "q = (0, 1/15, 1/9)", "equivalent_wavevectors": 4, "frequency_cm-1": 34, "speed_km_per_s": 3.4, "lifetime_ps": 28, "percent_of_heat": 1.0}, {"branch": 3, "at": "q = (1/9, 0, 0)", "equivalent_wavevectors": 2, "frequency_cm-1": 26, "speed_km_per_s": 3.9, "lifetime_ps": 37, "percent_of_heat": 1.0}, {"branch": 2, "at": "q = (0, 0, 1/9)", "equivalent_wavevectors": 2, "frequency_cm-1": 12, "speed_km_per_s": 2.7, "lifetime_ps": 74, "percent_of_heat": 1.0}], "heat_capacity_weighted_anharmonic_linewidth_percent_of_frequency": 1.4, "cubic_forces_at_classical_thermal_displacements_percent_of_harmonic": 18, "four_phonon_percent_of_heat_carrying_phonons_scattering": 15, "tunnelling_percent_of_conductivity": 2}, "structure": {"cell": {"a": 5.797, "b": 3.53, "c": 5.535, "beta": 107.13}, "sites": [["Ag", "2a", 0, 0, 0], ["Ag", "2d", 0.5, 0, 0.5], ["O", "4e", 0.2068, 0.1684, 0.7803]], "relaxed_in": "r²SCAN", "starting_structure": "a measured one from the Crystallography Open Database"}, "ground_state": {"method": "r²SCAN", "program": "dft", "energy_above_hull_meV_per_atom": 0, "magnetic_order": "none"}, "notes_on_the_results": {"notes": ["The direction of the lowest principal value lies along b.", "The conductivity would be 21% higher without four-phonon scattering, and 1% lower in the relaxation-time approximation.", "Our own correction for the longest sound waves, which phono3py's mesh samples poorly, gives 7% of the conductivity.", "Tunnelling isn't calculated again for the mean values without four-phonon scattering, with one isotope of each element and in grains, but is held at 0.16 W/(m K).", "By the fitted force constants, the lowest optical mode at Γ is 56 cm⁻¹, moving the atoms mostly along b, with 97% of its kinetic energy on Ag (91% on Ag2); and the lowest mode of the waves that double the cell, at q = (1/2, 0, 0), is 34 cm⁻¹, moving the atoms mostly along c, with 79% of its kinetic energy on Ag (79% on Ag1) and 21% on O. Under 40 cm⁻¹ the fit can be off by tens of cm⁻¹, and can hide a weak instability.", "A separate calculation of its harmonic spectrum, by frozen waves, found no imaginary mode at its own wavevectors.", "The remaining notes are on the crystal's structure and ground state.", "In r²SCAN, a gap as narrow as this crystal's is often half the real one, or less."]}, "run_times": {"this_property": ["Drawing of randomly displaced supercells: 1 s on 4 vCPUs (AMD EPYC).", "r²SCAN single point, 182 runs: from 10 s (24 atoms, 60 k-points) to 65 s (40 atoms, 80 k-points) on 16 vCPUs (AMD EPYC), summing to 78 min.", "phono3py and FourPhonon, phonon Boltzmann transport with three-phonon scattering and randomly sampled four-phonon processes, after a fit of force constants to given forces (8 atoms, 1,215 three-phonon q-points): 6.4 min on 16 vCPUs (Intel Xeon).", "Together these used 22 vCPU-hours."]}}